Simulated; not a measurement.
{"formula": "MgPd2PtO6", "space_group": "Cmmm", "property": "point defect", "of": {"defect": "Co on Mg's site"}, "method": {"name": "HSE06 supercell at one k-point, with the atoms held where r²SCAN left them after a search in PBEsol, and corrected for its size", "program": "VASP 6.6.1, with our DFT code for the band gap and the permittivities, and pydefect 0.10.1 for the correction", "known_error": "Twelve levels of V to Ni in five semiconductors, none an oxide or halide, lay 0.2 eV too near the valence band on average and up to 0.75; those tests had no host whose gap r²SCAN closes."}, "notes": ["Charges from +3 to −1 were calculated, in a supercell of 80 atoms whose images lie 9.5 Å apart. There, at one mean-value k-point, away from Γ, VASP relaxed 25 defect structures with PBEsol, and then, with r²SCAN, the best at each charge that the defect held. A relaxation stops, often at its first step in the second functional, once it is predicted to gain under 4 meV more in the first or 8 meV in the second, and that gain is counted. One that runs out of steps may have up to 50 meV left. The size correction (after Kumagai and Oba) uses a static permittivity of 18 to 28 by axis, from our DFT code's perturbation theory with r²SCAN. That functional gives this crystal a direct gap of only 0.07 eV, so the permittivity is a rough one, from a coarse k-mesh that avoids the points of high symmetry.", "VASP then ran HSE06 on two of the defect's structures and on the perfect cell, with the atoms held. Those are the states that were stable in r²SCAN or might become so, with any other spin that lay lowest in PBEsol but that neither of the two could hold, and the hybrid hasn't tested any other charge. The valence-band top is the perfect cell's highest level, moved by r²SCAN's step from its k-point to the true top, and the gap of 0.5 eV is HSE06's by our DFT code. Spin–orbit coupling is left out, and may narrow that gap by up to a few tenths of an eV.", "Where Co has a partly filled d or f shell, its levels are less sure, since its structures and spins come from semilocal functionals, and a hybrid too can misplace such a shell.", "Only the nearest neighbours are listed, so longer bonds may be left out."], "caution": "Some of these results are doubtful; see the notes after them.", "values": {"host_band_gap_eV": 0.49, "stable_charges": [0], "transition_levels": []}, "structure": {"cell": {"a": 7.094, "b": 9.887, "c": 3.153}, "sites": [["Mg", "2a", 0, 0, 0], ["Pd", "4f", 0.25, 0.25, 0.5], ["Pt", "2b", 0.5, 0, 0], ["O", "4j", 0, 0.149, 0.5], ["O", "8p", 0.2101, 0.3737, 0]], "relaxed_in": "r²SCAN", "starting_structure": "a calculated one from the Open Quantum Materials Database"}, "ground_state": {"method": "r²SCAN", "program": "our DFT code", "energy_above_hull_meV_per_atom": 39, "magnetic_order": "none"}, "notes_on_the_results": {"notes": ["The defect is neutral at every Fermi level, with no level found in the gap. No positive state was found to be stable in the gap. No negative state was found to be stable in the gap.", "Counting from the valence-band top, the study from r²SCAN's energies, in the same gap, has no level in the gap.", "At a charge of 0, with three unpaired electrons and 91% of the atoms' spin on one Co, it has 8 O at 2.06 to 2.45 Å, where Mg had 8 O at 2.16 to 2.41 Å.", "In HSE06 some of the charge is in a band at a charge of +1, so that state is left out.", "In r²SCAN the crystal's bands meet or nearly do, so its step to the valence-band top is rough.", "The remaining notes are on the crystal's structure and ground state.", "In r²SCAN, a gap as narrow as this crystal's is often half the real one, or less.", "Spin–orbit coupling takes the ground state's density of states at the Fermi level from 0.00 to 0.06 per eV per atom."]}, "run_times": {"this_property": ["Our DFT code, r²SCAN single point, 2 runs (10 atoms): 8 s (105 k-points) and 12 s (360 k-points) on 4 vCPUs (AMD EPYC).", "Our DFT code, HSE06 single point with band energies, 2 runs (10 atoms, 150 k-points, bands at 4 k-points): 76 to 77 s each on 16 vCPUs (AMD EPYC).", "Our DFT code, HSE06 single point (10 atoms, 150 k-points): 38 s on 16 vCPUs (AMD EPYC).", "Our DFT code, r²SCAN single point with band energies (10 atoms, 189 k-points, bands at 4 k-points): 9 s on 4 vCPUs (AMD EPYC).", "Our DFT code, r²SCAN DFPT permittivity and Born charges with their ground state (10 atoms, 105 k-points): 1.7 min on 16 vCPUs (AMD EPYC).", "Our DFT code, r²SCAN DFPT Γ-point phonons with their ground state (10 atoms, 105 k-points): 9.4 min on 16 vCPUs (AMD EPYC).", "pydefect, finite-size charge corrections, 25 runs: 2 to 3 s each on 4 vCPUs, summing to 54 s.", "Its runs, timed or not, include those on the perfect crystal, and the semilocal search for the defect's structures."]}}